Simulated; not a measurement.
{"material": "amorphous DyLaO₃ on GaN", "family": "amorphous insulators on GaN and silicon carbide", "design": {"channel": "GaN", "host": "La", "guest": "Dy", "share": 0.5, "nitrogen": 0}, "what": "one cell of amorphous DyLaO₃", "formula": "Dy19La19O57", "method": "Quenched from the melt with the learned potential PET-MAD, which also gave the vibrations, and relaxed with its cell in r²SCAN (our DFT code). The gap with vibrations is from one snapshot, so its difference from the gap at rest is noisy. A gap is at Γ. It passes over one filled level for every 20 anions, and up to as many empty ones that are spread over fewer than ten atoms. The optical permittivity is from r²SCAN in VASP.", "check_against_measurements": {"summary": "Barriers for holes were compared with 18 photoemission values from three groups, mostly of simple oxides on GaN. A change of insulator within one group's values was 0.63 eV off, against 1.03 eV for predicting no change, but among the metal oxides alone it was hardly better than predicting no change. Barriers for electrons failed the same check (1.6 eV off, no better than no change), and oxynitrides, the interface's own dipole and the other properties are unchecked.", "properties": {"barrier for holes": {"bar": "missed, with an error in a change of 0.63 eV, where 0.5 was allowed and predicting no change gives 1.03", "least_change_taken_as_resolved": "0.65 eV"}}, "failed": {"barrier for electrons": "an error in a change of 1.63 eV, against a bar of 0.50 and 1.60 for predicting no change"}}, "known_limit": "Against 12 measured cases on GaN and SiC, ten of this method's conduction edges were within about 0.8 eV, as often high as low. MgO's was about 3 eV too low, and that of an oxide of Al and Ti 1.5 eV too high. So a change in the barrier for electrons between insulators was no better than predicting none. Where our DFT code holds a lanthanide's 4f shell in the core, it uses pslibrary's PAW files with an added f projector. That projector was set by agreement with VASP, so a repeat in VASP isn't wholly independent.", "caveats": ["The learned potential treated Dy as Y. DFT has Dy with its 4f shell in the core, so the edges leave out any 4f levels.", "By our own rule, a cell is partly crystallised if its cations' strongest Bragg peak is over half a perfect crystal's. Glassy ones have 0.15 to 0.4 of it, and some lie between.", "The hybrid's gaps of these glasses can miss those of real films by about 2 eV either way. Silica's is 9.9 eV against a measured 8.9 (Afanas'ev and Stesmans, 2000), and MgO's barriers on GaN are 2.3 eV for holes and 0.1 for electrons, against a measured 1.2 and 2.8 (Supardan and colleagues, 2019)."], "quench_ps": 14.1, "partly_crystallised": false, "density_g_cm3": 6.978, "optical_permittivity_zz": 3.98, "gap_ev": {"r2scan": 3.688, "hse06": 4.678, "dielectric_dependent_pbe0": 5.42, "dielectric_dependent_pbe0_with_vibrations": 5.106}, "cations": {"Dy": {"anions_around": 5.842, "median_bond_angstrom": 2.27}, "La": {"anions_around": 6.053, "median_bond_angstrom": 2.44}}, "largest_force_left_ev_angstrom": 0.055, "structure_from_learned_potential": {"lattice_angstrom": [[11.65, 0.0, 0.0], [0.0, 11.65, 0.0], [0.0, 0.0, 11.65]], "sites_fractional": [["O", 0.6344, 0.852, 0.2947], ["Dy", 0.9263, 0.7462, 0.9151], ["O", 0.0378, 0.6671, 0.0515], ["O", 0.8277, 0.6304, 0.2511], ["Dy", 0.1762, 0.8396, 0.7908], ["O", 0.4643, 0.3239, 0.4824], ["O", 0.0767, 0.669, 0.8055], ["O", 0.0699, 0.4225, 0.9977], ["O", 0.2675, 0.3914, 0.3364], ["O", 0.5772, 0.9948, 0.5985], ["O", 0.81, 0.3735, 0.0747], ["O", 0.2733, 0.9524, 0.9078], ["O", 0.5428, 0.7602, 0.8484], ["La", 0.4399, 0.5497, 0.1511], ["Dy", 0.0939, 0.28, 0.8794], ["Dy", 0.9072, 0.0647, 0.8448], ["O", 0.3084, 0.8296, 0.6438], ["La", 0.4352, 0.8714, 0.2627], ["O", 0.6517, 0.5142, 0.7986], ["O", 0.0814, 0.8983, 0.6154], ["La", 0.8667, 0.2006, 0.1585], ["Dy", 0.1751, 0.7765, 0.4999], ["Dy", 0.6492, 0.871, 0.7311], ["La", 0.8675, 0.8369, 0.2441], ["O", 0.8205, 0.8761, 0.4451], ["La", 0.6426, 0.1558, 0.7152], ["O", 0.0243, 0.1667, 0.7405], ["O", 0.0145, 0.4061, 0.5244], ["O", 0.2843, 0.8496, 0.1271], ["O", 0.5777, 0.4766, 0.294], ["La", 0.6581, 0.9857, 0.0582], ["Dy", 0.4834, 0.4365, 0.8558], ["O", 0.9913, 0.4023, 0.256], ["La", 0.3968, 0.109, 0.9053], ["O", 0.5875, 0.4808, 0.0167], ["O", 0.2996, 0.1058, 0.7067], ["La", 0.1514, 0.0251, 0.0728], ["La", 0.2312, 0.354, 0.1218], ["O", 0.4873, 0.0434, 0.3707], ["O", 0.8921, 0.4505, 0.7316], ["O", 0.6933, 0.177, 0.0524], ["O", 0.732, 0.2384, 0.5559], ["La", 0.4276, 0.6796, 0.6987], ["La", 0.6926, 0.0295, 0.4034], ["O", 0.2874, 0.8842, 0.403], ["O", 0.7452, 0.5164, 0.4849], ["La", 0.3826, 0.2077, 0.3236], ["Dy", 0.9017, 0.281, 0.6264], ["La", 0.3652, 0.5107, 0.4482], ["O", 0.8005, 0.7539, 0.758], ["O", 0.1706, 0.3906, 0.7477], ["La", 0.3874, 0.9921, 0.5494], ["O", 0.4802, 0.2625, 0.792], ["Dy", 0.1209, 0.0835, 0.6056], ["La", 0.6423, 0.6668, 0.3747], ["O", 0.4645, 0.9896, 0.0721], ["Dy", 0.8996, 0.8443, 0.6076], ["O", 0.2413, 0.5702, 0.1377], ["Dy", 0.7605, 0.5918, 0.6625], ["Dy", 0.4019, 0.8253, 0.9779], ["O", 0.0158, 0.9116, 0.8699], ["O", 0.9351, 0.6554, 0.5833], ["Dy", 0.6237, 0.3341, 0.1419], ["O", 0.3011, 0.7089, 0.8673], ["Dy", 0.6479, 0.3588, 0.4339], ["La", 0.3292, 0.2982, 0.6479], ["Dy", 0.9281, 0.5156, 0.1109], ["Dy", 0.7857, 0.4097, 0.8863], ["Dy", 0.0656, 0.5308, 0.6686], ["O", 0.2496, 0.1732, 0.491], ["O", 0.9872, 0.1482, 0.9986], ["O", 0.6995, 0.2478, 0.2959], ["O", 0.2157, 0.6003, 0.55], ["Dy", 0.1833, 0.5753, 0.9457], ["O", 0.4141, 0.4853, 0.6795], ["O", 0.4348, 0.6663, 0.3422], ["La", 0.0937, 0.2795, 0.3812], ["O", 0.609, 0.7127, 0.598], ["O", 0.1963, 0.1744, 0.2216], ["O", 0.0352, 0.9035, 0.1649], ["O", 0.4347, 0.3086, 0.1561], ["Dy", 0.6588, 0.6638, 0.9675], ["O", 0.8039, 0.2336, 0.8012], ["O", 0.3381, 0.4623, 0.965], ["O", 0.0435, 0.7296, 0.3701], ["O", 0.2335, 0.2058, 0.9715], ["La", 0.1502, 0.7361, 0.2021], ["O", 0.8311, 0.5811, 0.9563], ["O", 0.9909, 0.1603, 0.5012], ["La", 0.9383, 0.556, 0.4047], ["O", 0.7754, 0.8172, 0.0196], ["O", 0.7931, 0.0243, 0.2216], ["O", 0.5176, 0.7201, 0.09], ["O", 0.8034, 0.9879, 0.7047], ["O", 0.5892, 0.0122, 0.8539]]}, "structure_after_r2scan": {"lattice_angstrom": [[11.836, 0.292, 0.344], [0.292, 11.507, -0.41], [0.344, -0.41, 11.632]], "sites_fractional": [["O", 0.5986, 0.8412, 0.3151], ["Dy", 0.9222, 0.7395, 0.9163], ["O", 0.9988, 0.6927, 0.0808], ["O", 0.8347, 0.6268, 0.2662], ["Dy", 0.175, 0.8275, 0.7872], ["O", 0.4618, 0.3275, 0.4728], ["O", 0.0784, 0.6617, 0.8144], ["O", 0.0729, 0.4286, 0.9981], ["O", 0.2573, 0.3974, 0.3296], ["O", 0.6017, 0.9887, 0.5948], ["O", 0.8113, 0.373, 0.0816], ["O", 0.2707, 0.9495, 0.8978], ["O", 0.5389, 0.7683, 0.8513], ["La", 0.4236, 0.56, 0.1458], ["Dy", 0.0916, 0.2779, 0.8745], ["Dy", 0.9333, 0.0534, 0.8197], ["O", 0.3271, 0.8155, 0.638], ["La", 0.4143, 0.8798, 0.2672], ["O", 0.6587, 0.5053, 0.8024], ["O", 0.0922, 0.8919, 0.623], ["La", 0.854, 0.1905, 0.1488], ["Dy", 0.2104, 0.7701, 0.493], ["Dy", 0.6641, 0.86, 0.7312], ["La", 0.8605, 0.8336, 0.21], ["O", 0.8071, 0.8587, 0.4224], ["La", 0.661, 0.147, 0.7173], ["O", 0.0431, 0.1614, 0.722], ["O", 0.014, 0.4005, 0.5237], ["O", 0.268, 0.86, 0.1312], ["O", 0.5574, 0.5094, 0.3244], ["La", 0.6405, 0.9934, 0.0488], ["Dy", 0.4975, 0.4244, 0.8568], ["O", 0.0104, 0.4079, 0.2507], ["La", 0.3912, 0.1061, 0.8927], ["O", 0.5926, 0.4837, 0.0194], ["O", 0.3078, 0.108, 0.6948], ["La", 0.143, 0.027, 0.0663], ["La", 0.2224, 0.3614, 0.1229], ["O", 0.4844, 0.0507, 0.3788], ["O", 0.8997, 0.4424, 0.7383], ["O", 0.686, 0.1857, 0.0496], ["O", 0.7361, 0.2397, 0.5551], ["La", 0.4432, 0.6705, 0.7048], ["La", 0.6809, 0.0216, 0.3999], ["O", 0.27, 0.9375, 0.4365], ["O", 0.7609, 0.5081, 0.4855], ["La", 0.3837, 0.2096, 0.315], ["Dy", 0.909, 0.2711, 0.6208], ["La", 0.3624, 0.509, 0.4331], ["O", 0.7758, 0.7284, 0.8005], ["O", 0.1763, 0.408, 0.7654], ["La", 0.412, 0.9817, 0.5634], ["O", 0.4874, 0.249, 0.7854], ["Dy", 0.1447, 0.0698, 0.5713], ["La", 0.6658, 0.6753, 0.3903], ["O", 0.4482, 0.9969, 0.0714], ["Dy", 0.9274, 0.8381, 0.5554], ["O", 0.2265, 0.5826, 0.1197], ["Dy", 0.7702, 0.5801, 0.6698], ["Dy", 0.3904, 0.8262, 0.9789], ["O", 0.021, 0.9029, 0.8888], ["O", 0.9291, 0.6558, 0.5968], ["Dy", 0.6228, 0.3492, 0.1481], ["O", 0.3015, 0.7019, 0.8653], ["Dy", 0.6469, 0.364, 0.4471], ["La", 0.3327, 0.3046, 0.6465], ["Dy", 0.9271, 0.5157, 0.1136], ["Dy", 0.7876, 0.4046, 0.8939], ["Dy", 0.0669, 0.5274, 0.6689], ["O", 0.2464, 0.2047, 0.4869], ["O", 0.9858, 0.1515, 0.9823], ["O", 0.6985, 0.2651, 0.2939], ["O", 0.2159, 0.5917, 0.5626], ["Dy", 0.1952, 0.5578, 0.9262], ["O", 0.4291, 0.4763, 0.6952], ["O", 0.333, 0.6952, 0.3394], ["La", 0.095, 0.2684, 0.3727], ["O", 0.6251, 0.7077, 0.6045], ["O", 0.206, 0.1741, 0.2107], ["O", 0.0246, 0.9323, 0.1823], ["O", 0.4389, 0.3295, 0.1634], ["Dy", 0.6592, 0.6668, 0.9598], ["O", 0.8194, 0.2225, 0.7947], ["O", 0.3493, 0.4552, 0.9666], ["O", 0.0492, 0.7442, 0.4042], ["O", 0.2282, 0.2112, 0.9641], ["La", 0.1375, 0.7498, 0.2099], ["O", 0.8316, 0.5747, 0.9658], ["O", 0.0022, 0.1417, 0.4891], ["La", 0.9511, 0.5527, 0.406], ["O", 0.7621, 0.8174, 0.0324], ["O", 0.7663, 0.0197, 0.2088], ["O", 0.5011, 0.725, 0.0906], ["O", 0.8245, 0.9584, 0.6986], ["O", 0.5923, 0.0131, 0.8499]]}, "run_times": ["r²SCAN and HSE06 on the channel's crystal in our DFT code (4 atoms): 11 s on 16 vCPUs (Intel Xeon).", "melt, quench and vibrations of the glass with PET-MAD, 6 runs (95 atoms): 1,650 to 1,878 s each on 4 vCPUs (AMD EPYC).", "r²SCAN relaxation of the glass in our DFT code, 6 runs (95 atoms): 185 to 616 s each on 16 vCPUs (AMD EPYC, Intel Xeon).", "levels of the glass in our DFT code, once with HSE06 and twice with dielectric-dependent PBE0, 6 runs (95 atoms): 263 to 731 s each on 16 vCPUs (AMD EPYC, Intel Xeon).", "melt and quench of the insulator on the channel with PET-MAD, 10 runs (277 atoms): 744 to 3,292 s each on 16 vCPUs (AMD EPYC, Intel Xeon).", "r²SCAN relaxation of the stack in our DFT code, 10 runs (367 atoms): 502 to 929 s each on 16 vCPUs (AMD EPYC, Intel Xeon)."]}